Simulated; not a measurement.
{"formula": "CsLiTiBr6", "space_group": "P312", "property": "relaxed structure and formation energy", "method": {"name": "r²SCAN+rVV10", "program": "dft"}, "notes": ["A learned potential took the relaxation's first steps, and DFT finished it. No distortion of lower symmetry was looked for, except any that an order of spins or orbitals brings, so the crystal may be unstable against one.", "The hull is built from a list of measured and predicted phases of these elements, in the same method. Most of those were relaxed by a learned potential and then loosely by DFT, which in a few left the potential's cell as it was.", "In our tests the cohesive energies of 22 transition metals missed by 0.4 eV per atom on average, and a compound carries its elements' errors in proportion.", "Our list of phases has no other structure of this formula, so none was compared.", "The gap of a halide in r²SCAN+rVV10 is typically 25 to 35% too narrow, by our tests."], "structure": {"cell": {"a": 6.72, "c": 8.084}, "sites": [["Cs", "1a", 0, 0, 0], ["Li", "1d", "1/3", "2/3", 0.5], ["Ti", "1f", "2/3", "1/3", 0.5], ["Br", "6l", 0.3731, 0.0186, 0.6804]], "relaxed_in": "r²SCAN+rVV10", "before_relaxation": {"source": "a calculated one from the Alexandria database", "space_group": "P312", "cell": {"a": 6.94, "c": 8.109}, "sites": [["Cs", "1a", 0, 0, 0], ["Li", "1d", "1/3", "2/3", 0.5], ["Ti", "1f", "2/3", "1/3", 0.5], ["Br", "6l", 0.3847, 0.0227, 0.6815]]}}, "values": {"formation_energy_eV_per_atom": -1.568, "energy_above_hull_meV_per_atom": 71, "cohesive_energy_eV_per_atom": 3.37, "band_gap_eV": 1.96, "gap_is_direct": false, "least_direct_gap_eV": 1.97, "density_g_per_cm3": 3.5, "volume_Å3_per_atom": 35.13, "magnetic_order": "none", "dimensions_of_bonding": 3, "is_polar": false, "nearest_neighbours_Å": {"Ti–Br": 2.51, "Li–Br": 2.68, "Cs–Br": 3.56}, "neighbours": {"Cs": "6 Br at 3.56 Å", "Li": "6 Br at 2.68 Å [LiBr₆ octahedron, angles 80 to 94°]", "Ti": "6 Br at 2.51 Å [TiBr₆ octahedron, angles 86 to 94°]", "Br": "1 Ti at 2.51 Å, 1 Li at 2.68 Å and 1 Cs at 3.56 Å"}, "shortest_distances_of_other_pairs_Å": {"Li–Ti": 3.88}, "lowest_mixture_of_other_formulas": [{"formula": "CsTi2Br9", "space_group": "P2/c", "share_of_atoms": 0.444, "formation_energy_eV_per_atom": -1.495, "structure_is_by_analogy": true}, {"formula": "Cs2TiBr6", "space_group": "Fm-3m", "share_of_atoms": 0.333, "formation_energy_eV_per_atom": -1.765, "structure_is_by_analogy": true}, {"formula": "LiBr", "space_group": "Fm-3m", "share_of_atoms": 0.222, "formation_energy_eV_per_atom": -1.736, "structure_is_from": "the Materials Project"}], "energy_above_that_mixture_meV_per_atom": 71}, "notes_on_the_results": {"notes": ["Through its 6 Br, Li shares edges with 3 Ti. Through its 6 Br, Ti shares edges with 3 Li. That count leaves out Cs.", "The formation energy is relative to bcc Cs, bcc Li, ω-Ti (lower in r²SCAN+rVV10 than its usual form) and solid Br₂.", "No moments survive from a start with parallel spins.", "The band gap is indirect, from a point near k = (0.33, 0.33, 0.4) to Γ. The least direct gap lies at Γ. Here k is in the reciprocal axes of the conventional cell."], "on_the_method": {"known_error": "On compounds with a large volume per atom in our tests, it missed measured formation enthalpies by 0.06 eV per atom and volumes by 1.7% on average. Its competing phases and elements may have used any of our builds. Put on one zero, their energies agreed within 0.13 meV per atom in nine of ten, but about one magnetic run in fifty ended in another state."}}, "run_times": {"relaxation_and_ground_state": ["The learned potential PET-MAD, first guess at the structure, which DFT may not use (9 atoms): 10 s on 4 vCPUs (AMD EPYC).", "r²SCAN+rVV10 single point (9 atoms, 48 k-points, spin-polarised): 18 s on 4 vCPUs (Intel Xeon).", "r²SCAN+rVV10 relaxation (9 atoms, 48 k-points, 6 steps): 26 s on 4 vCPUs (Intel Xeon).", "r²SCAN+rVV10 relaxation (9 atoms, 150 k-points, 2 steps): 6 s on 16 vCPUs (AMD EPYC).", "r²SCAN+rVV10 single point with band energies, 2 runs (9 atoms, 48 k-points): 17 s (bands at 21 k-points) and 25 s (bands at 39 k-points) on 4 vCPUs (Intel Xeon).", "Together these used 8.0 vCPU-minutes."]}}